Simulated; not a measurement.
{"formula": "ZrRuIr2", "space_group": "P4/mmm", "property": "relaxed structure and formation energy", "method": {"name": "r²SCAN", "program": "dft", "known_error": "On alloys and other crystals with few anions or none in our tests, it missed measured formation enthalpies by 0.05 eV per atom and volumes by 1.5% on average. Its competing phases and elements may have used any of our builds. Put on one zero, their energies agreed within 0.13 meV per atom in nine of ten, but about one magnetic run in fifty ended in another state."}, "notes": ["A learned potential took the relaxation's first steps, and DFT finished it. No distortion of lower symmetry was looked for, except any that an order of spins or orbitals brings, so the crystal may be unstable against one.", "The values with spin–orbit coupling rest on a further run, with no atom moved. All the others leave it out.", "The hull is built from a list of measured and predicted phases of these elements, in the same method. Most of those were relaxed by a learned potential and then loosely by DFT, which in a few left the potential's cell as it was.", "In our tests the cohesive energies of 22 transition metals missed by 0.4 eV per atom on average, and a compound carries its elements' errors in proportion.", "The states at the Fermi level are averaged over about 0.1 eV.", "The formation energy is relative to ω-Zr (lower in r²SCAN than its usual form), hcp Ru and fcc Ir.", "Our list of phases has no other structure of this formula, so none was compared."], "structure": {"cell": {"a": 3.953, "c": 3.942}, "sites": [["Zr", "1a", 0, 0, 0], ["Ru", "1c", 0.5, 0.5, 0], ["Ir", "2e", 0, 0.5, 0.5]], "relaxed_in": "r²SCAN", "before_relaxation": {"source": "a calculated one from the Alexandria database", "space_group": "P4/mmm", "cell": {"a": 3.986, "c": 3.969}, "sites": [["Zr", "1a", 0, 0, 0], ["Ru", "1c", 0.5, 0.5, 0], ["Ir", "2e", 0, 0.5, 0.5]]}}, "values": {"formation_energy_eV_per_atom": -0.604, "energy_above_hull_meV_per_atom": 50, "cohesive_energy_eV_per_atom": 7.16, "band_gap_eV": 0.0, "states_at_fermi_level_per_eV_per_atom": 1.02, "unenhanced_sommerfeld_coefficient_mJ_per_K2_per_mol_of_atoms": 2.41, "density_g_per_cm3": 15.55, "volume_Å3_per_atom": 15.4, "magnetic_order": "none", "formation_energy_with_spin_orbit_eV_per_atom": -0.603, "band_gap_with_spin_orbit_eV": 0.0, "states_at_fermi_level_with_spin_orbit_per_eV_per_atom": 0.99, "dimensions_of_bonding": 3, "is_polar": false, "nearest_neighbours_Å": {"Ru–Ir": 2.79, "Zr–Ir": 2.79}, "neighbours": {"Zr": "8 Ir at 2.79 Å and 4 Ru at 2.80 Å [cuboctahedron]", "Ru": "8 Ir at 2.79 Å and 4 Zr at 2.80 Å [cuboctahedron]", "Ir": "4 Zr at 2.79 Å, 4 Ru at 2.79 Å and 4 Ir at 2.80 Å [cuboctahedron]"}, "shortest_distances_of_other_pairs_Å": {"Zr–Zr": 3.94, "Ru–Ru": 3.94}, "lowest_mixture_of_other_formulas": [{"formula": "ZrIr3", "space_group": "Pm-3m", "share_of_atoms": 0.667, "formation_energy_eV_per_atom": -0.802, "structure_is_from": "the Materials Project"}, {"formula": "ZrRu", "space_group": "Pm-3m", "share_of_atoms": 0.167, "formation_energy_eV_per_atom": -0.72, "structure_is_from": "the Materials Project"}, {"formula": "Ru", "share_of_atoms": 0.167}], "energy_above_that_mixture_meV_per_atom": 50}, "notes_on_the_results": {"notes": ["No lower state came from starting with parallel or opposed spins. The first, coarse run had moments, which died in the relaxation."]}, "run_times": {"relaxation_and_ground_state": ["The learned potential PET-MAD, first guess at the structure, which DFT may not use (4 atoms): 11 s on 4 vCPUs (AMD EPYC).", "r²SCAN single point, 17 runs: from 5 s (4 atoms, 500 k-points, light settings) to 19 s (8 atoms, 250 k-points, spin-polarised, light settings) on 4 vCPUs (AMD EPYC), summing to 2.7 min.", "r²SCAN relaxation, 2 runs (4 atoms, 588 k-points, spin-polarised, 5 steps): 16 to 18 s each on 4 vCPUs (AMD EPYC).", "r²SCAN relaxation (4 atoms, 3,528 k-points, 6 steps): 15 s on 16 vCPUs (AMD EPYC).", "r²SCAN single point with band energies (4 atoms, 686 k-points, bands at 307 k-points): 7 s on 4 vCPUs (AMD EPYC).", "r²SCAN single point with density of states (4 atoms, 2,304 k-points): 14 s on 4 vCPUs (AMD EPYC).", "r²SCAN+SOC single point with density of states (4 atoms, 2,304 k-points): 15 s on 16 vCPUs (AMD EPYC).", "Together these used 23 vCPU-minutes."]}}